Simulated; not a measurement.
{"film": "amorphous In–Ga–Zn oxide (In:Ga:Zn = 4:1:1)", "defect": "one added H", "method": "Plane-wave PAW DFT in VASP 6.6.1, with the potentials In_d, Ga_d_GW, Zn, O and H, at 450 eV, in a periodic amorphous cell of about 72 metal atoms, made self-consistent at the one k-point (¼, ¼, ¼). Each run begins with a rough one in PBEsol, which in a charged cell gives a BRMIX warning, as it starts from neutral atoms. Every run is a single point at a structure that r²SCAN relaxed in our DFT code, in a cell that a learned potential had quenched. A defect's structure is a minimum from a search about one site. It needn't be the lowest there, nor its charge the stable one. The cell has one defect for about 100 O, and a uniform background cancels any charge. Its O are matched to the perfect film's by the least movement, which also names any vacant site, and a distance from the defect is from the nearest of that site and its H. r²SCAN and LAK are meta-GGAs, and HSE06 is a screened hybrid. A shift is a core electron's binding energy, as XPS sees it, less its element's mean in the perfect cell. An initial-state shift has no hole, and is that of the depth of r²SCAN's 1s level, for the metals too. A shift with the hole comes from the cost in total energy of taking an electron from one atom's O 1s, In 3d, Ga 2p or Zn 2p shell and out of the cell, while the valence electrons relax, without spin, and the atoms and the other core electrons are held. That cost less the 1s level's depth is set against its mean over eight O, or two atoms of that metal, drawn at random from the perfect cell, and the difference is added to the initial-state shift. A defect's cell is aligned with the perfect one on the levels of the half of the atoms that lie furthest from the defect. The atoms described are any hydroxyl's O, the nearest metal to any H on metal and, where electrons are trapped, the nearby metal or pair of metals whose spheres gain most s electrons in r²SCAN. Beside an H, those must also match the metals that hold the electrons in our DFT code. If that leaves no O or no metal, the most changed one is added, which is that within 4 Å whose 1s level the defect moves most, up or down. In, Ga and Zn count as bonded to O within 2.65, 2.35 and 2.5 Å, and to H within 2.45, 2.2 and 2.25, and H to O within 1.3.", "film's_making": "The film is modelled by 7 cubic, periodic and stoichiometric cells of 174 atoms, with no surface and no hydrogen of their own. A learned potential cooled each from a melt, at 10 K/ps from 1,900 to 700 K, at no pressure. 1 more of this film's cells was dropped for beginning to crystallise. r²SCAN relaxed the cells to zero pressure, though a cube keeps a shear stress of about 1 GPa, and aged them: it put a vacancy (neutral, and +2) or a proton at each O, or a hydride beside each metal atom, relaxed, undid that and relaxed again, and kept any form that was over 0.04 eV lower with no O–O or metal–metal bond. A wider search can still find lower ones. A sputtered or ALD film isn't made so, and its structure may differ.", "known_errors": "An initial-state shift can have the wrong sign beside a defect: in our first 450 or so defects, r²SCAN's hole added 0.4 to 1.0 eV at a hydroxyl, and took 0.3 to 1.0 eV from a metal with trapped electrons, 0.2 ± 0.1 from a hydride's metal and 0.1 ± 0.2 from an O beside a vacancy. Beside a charged defect that was alone, with no free carriers, the shifts would be roughly 0.2 eV higher for each positive charge and lower for each negative one, which can be 100% of them, and that isn't added. The few drawn atoms leave the zero of the shifts with a hole unsure by about 0.04 eV, or 8% of a shift of 0.5 eV. In five defects' cells, a cutoff of 600 eV or four k-points moved r²SCAN's shifts by at most 0.01 eV, or 2% of their mean size. Between gases, such shifts were within about 5% of those of PySCF with all electrons, though each metal had only two or three gases. No larger cell was tried, and no second code has repeated a film.", "lab_check": "Against hydroxyls' measured O 1s shifts in eight crystalline hydroxides and oxyhydroxides, r²SCAN's were 14% (0.16 eV) off on average, mostly too small, which passes our bar of 25%. LAK's and HSE06's were 12% off. In amorphous InGaZnO₄, ZnGa₂O₄ and ZnAl₂O₄, seven separations of O 1s from a metal's line, less the same in that metal's own oxide, were 92% (0.23 eV) off in r²SCAN, which misses that bar, though the sources themselves scatter by 0.1 to 0.3 eV. The shifts of metal–metal bonds in GaSe and InSe had the right sign and were 33% too small, but are too few for a test. No shift at a vacancy or a hydride was checked.", "series": "XPS shifts: added H atoms in amorphous In–Ga–Zn oxide (In:Ga:Zn = 4:1:1)", "cell": {"name": "cell 5, site 103", "atoms_with_no_defect": "In48 Ga12 Zn12 O102", "side_Å": 13.17, "film's_density_g/cm³": 6.37}, "charge": "−1", "hydrogen_is": "a hydroxyl", "atoms_within_4_Å_of_the_defect_or_described_below,_by_their_numbers_in_this_cell,_xyz_in_Å": "H 174: 0.00 0.00 0.00; O 100: 0.77 -0.40 0.43; O 98: -1.08 -1.20 -1.50; Zn 62: 0.17 -2.24 -0.40; O 166: -0.75 2.17 1.03; O 159: 0.99 1.41 -1.88; In 22: 0.94 1.11 2.13; In 1: 2.47 0.52 -0.73; Zn 68: -2.72 0.09 -0.99; In 5: -0.41 2.76 -0.97; In 31: -0.29 0.09 -3.02; O 104: -1.76 1.53 -2.02; O 103: 2.33 1.94 0.81; O 113: -3.00 0.13 0.92; O 118: -0.98 -2.77 1.13; O 140: -0.69 0.06 3.07; In 44: -2.10 -1.36 2.31; Ga 57: -2.55 1.88 1.45; O 94: 3.21 -1.03 -1.81; O 128: 1.68 -3.33 -0.85; In 0: 3.20 -1.39 2.21", "about_this_form": ["A wider search in r²SCAN has since found a lower form at this site and charge.", "In r²SCAN this form's highest filled level lies over the conduction edge or within 0.3 eV of it, so in a larger cell the band may take its electrons.", "Its H is bonded as at charge +1, and metals nearby trap the two further electrons. Except in Ga-rich films with no In, such forms nearly always lie over their site's form at +1 in HSE06, even with the Fermi level at the conduction edge."], "atoms": [{"line": "O 1s of atom 100", "is": "a hydroxyl's O", "neighbours_(and_how_many_O_each_metal_has)": "Zn at 2.10 Å (4 O), In at 2.25 Å (5 O), In at 2.28 Å (6 O); H at 0.973 Å", "from_the_defect_Å": 0.97, "in_the_perfect_film": "Zn at 2.08 Å (4 O), In at 2.17 Å (5 O), In at 2.18 Å (5 O), In at 2.27 Å (6 O)", "moved_from_there_Å": 0.99, "initial-state_shift_in_r²SCAN_eV": 0.94, "of_which_the_change_from_the_perfect_film_eV": 0.53, "shift_with_the_hole_eV": {"r²SCAN": 1.59, "LAK": 1.71, "HSE06": 1.54}}, {"line": "In 3d of atom 0", "is": "a metal with a share of the trapped electrons", "neighbours": "O at 2.14, 2.26, 2.31 and 2.35 Å; nearest metal In at 3.37 Å", "from_the_defect_Å": 4.13, "in_the_perfect_film": "O at 2.09, 2.13, 2.16, 2.16 and 2.18 Å; nearest metal In at 3.19 Å", "moved_from_there_Å": 0.39, "s_electrons_gained_in_r²SCAN": 0.18, "initial-state_shift_in_r²SCAN_eV": 0.1, "of_which_the_change_from_the_perfect_film_eV": -0.1, "shift_with_the_hole_eV": {"r²SCAN": -0.92, "LAK": -0.92, "HSE06": -1.06}}], "other_atoms_within_4_Å": {"columns": "the atom (and its neighbours), its distance from the defect in Å, its initial-state shift in r²SCAN, and the change in that from the perfect film, in eV", "rows": ["O 98 (In2Zn2) 2.21 -0.01 0.03", "Zn 62 (4 O) 2.28 0.30 0.13", "O 166 (In3Ga) 2.52 0.47 -0.04", "O 159 (In4, was In3) 2.55 -0.19 -0.01", "In 22 (6 O) 2.58 -0.12 -0.06", "In 1 (5 O) 2.63 0.06 0.20", "Zn 68 (5 O) 2.89 0.13 0.01", "In 5 (5 O) 2.96 0.41 0.08", "In 31 (5 O) 3.03 -0.08 0.13", "O 104 (In2Zn2) 3.08 0.36 0.09", "O 103 (In3) 3.14 -0.12 -0.04", "O 113 (In2GaZn) 3.14 0.61 -0.03", "O 118 (In3Zn) 3.15 0.56 -0.01", "O 140 (In4) 3.15 0.09 -0.01", "In 44 (6 O) 3.40 0.57 0.01", "Ga 57 (4 O) 3.49 0.19 -0.01", "O 94 (In2Ga) 3.82 -0.35 -0.12", "O 128 (Ga2Zn) 3.83 0.23 0.17"]}, "initial-state_shifts_in_r²SCAN_of_the_cell's_101_O_other_than_a_hydroxyl's": {"mean_change_from_the_perfect_film_of_the_10_within_4_Å_eV": 0.0, "greatest_eV": {"here": 0.9, "at_the_same_sites_in_the_perfect_film": 0.86}, "number_over_+0.8_eV": {"here": 1, "at_the_same_sites_in_the_perfect_film": 1}}, "rough_addition_to_the_shifts_beside_the_defect_if_it_were_alone,_with_no_background_or_free_carriers,_as_a_point_charge_in_the_film's_calculated_static_permittivity_eV": -0.18, "mean_seconds_for_one_hole_on_16_vCPUs,_with_the_last_two_starting_from_r²SCAN's_orbitals": {"the start in PBEsol": 218, "r²SCAN": 384, "LAK": 462, "HSE06": 2361}, "run_times": ["r²SCAN ground state, with core levels and field gradients, in VASP, 2 runs (174 to 175 atoms): 583 to 659 s each on 16 vCPUs (AMD EPYC).", "single points with a core hole in r²SCAN, then LAK, then HSE06, in VASP, 2 runs (175 atoms): 3,244 to 3,609 s each on 16 vCPUs (AMD EPYC, Intel Xeon).", "LAK ground state, with core levels and field gradients, in VASP (175 atoms): 571 s on 16 vCPUs (Intel Xeon).", "HSE06 ground state, with core levels and field gradients, in VASP (175 atoms): 2,848 s on 16 vCPUs (AMD EPYC)."]}